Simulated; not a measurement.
{"formula": "YPd4In2Al", "space_group": "R-3m", "property": "orbital make-up of the electronic states", "method": {"name": "r²SCAN, with Löwdin's projections of the states", "program": "our DFT code", "known_error": "In our tests on 61 crystals, our DFT code and VASP agreed within 0.05 eV on a centre and 1 point on a share nine times in ten, but another choice of orbitals often changes a share by 10 to 60% of itself, and typically moves a centre by 0.1 eV, or by 0.3 for an early metal's d and 0.7 for a metal's p."}, "notes": ["Our DFT code projects the states on free atoms' orbitals, made orthogonal by Löwdin's method, and our own script averages over energy, so counts and shares are approximate.", "A shell's centre is the mean energy of the middle 80% of its filled states, over all its element's atoms, and its marks are the means around their 10% and 90% points. Its count includes its share of the bonds, so a formally empty shell has one too.", "Energies are from the Fermi level, and states are counted down to −12 eV, or −17 for Y 4d, In 5s, In 5p and Al 3p. A shell may have gaps between its marks, so its centre is a mean and needn't be a level. Weight in a distant band can pull a mark far out, and the centre too.", "Densities of states are of both spins, and are converged to about 5%, except beside narrow peaks and in dips. Those at the Fermi level are averaged over about 0.1 eV, so beside a steep edge they take in its tail.", "The rest of the states lies in shells that aren't named, such as most elements' outer s, or in no orbital, as between the atoms. Most metals' empty p shells aren't projected on, so their neighbours' counts and shares take in part of that weight.", "The d shell of Y is wide enough to take in part of the neighbours' states, so its weight in the filled states and at the Fermi level can be too high.", "These states are calculated without spin–orbit coupling, which would split In 5p."], "values": {"filled_shells": {"Y 4d": {"electrons_per_atom": 2.0, "centre_eV": -2.9, "lower_mark_eV": -6.2, "upper_mark_eV": -0.4}, "Pd 4d": {"electrons_per_atom": 9.3, "centre_eV": -3.48, "lower_mark_eV": -4.9, "upper_mark_eV": -2.1}, "In 5s": {"electrons_per_atom": 1.1, "centre_eV": -6.41, "lower_mark_eV": -8.3, "upper_mark_eV": -1.7}, "In 5p": {"electrons_per_atom": 2.2, "centre_eV": -3.23, "lower_mark_eV": -6.2, "upper_mark_eV": -0.5}, "Al 3p": {"electrons_per_atom": 2.0, "centre_eV": -4.06, "lower_mark_eV": -7.5, "upper_mark_eV": -0.9}}, "states_at_the_fermi_level_per_eV_per_atom": 0.38, "mean_states_per_eV_per_atom_in_ranges_from_the_fermi_level": {"−1.5 to 0 eV": 0.41, "−0.3 to 0 eV": 0.37, "0 to 0.3 eV": 0.39, "0 to 1.5 eV": 0.4}, "shares_at_the_fermi_level_percent": {"In 5p": 28, "Pd 4d": 27, "Y 4d": 20, "Al 3p": 7, "In 5s": 5, "the rest": 13}, "states_at_the_fermi_level_per_eV_per_atom_of_its_element": {"Y 4d": 0.6, "Pd 4d": 0.21, "In 5s": 0.08, "In 5p": 0.43, "Al 3p": 0.22}}, "structure": {"cell": {"a": 4.61, "c": 23.145}, "sites": [["Y", "3a", 0, 0, 0], ["Pd", "6c", 0, 0, 0.1308], ["Pd", "6c", 0, 0, 0.392], ["In", "6c", 0, 0, 0.25], ["Al", "3b", 0, 0, 0.5]], "relaxed_in": "r²SCAN", "starting_structure": "a calculated one from the Alexandria database"}, "ground_state": {"method": "r²SCAN", "program": "our DFT code", "energy_above_hull_meV_per_atom": 62, "magnetic_order": "none"}, "notes_on_the_results": {"notes": ["Within 1.5 eV of the Fermi level the density of states, per eV and atom and averaged over about 0.1 eV, is highest (0.55) at −1.00 eV. Within 1.5 eV of the Fermi level it is lowest (0.23) at the lower end of that range."]}, "run_times": {"this_property": ["Our DFT code, r²SCAN single point with density of states (8 atoms, 9×9×9 k-mesh, 17×17×17 k-mesh for the density of states): 29 s on 16 vCPUs (AMD EPYC)."]}}